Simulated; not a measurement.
{"material": "Ge/AlAs₀.₈₇₅P₀.₁₂₅ on GaAs(110)", "family": "junctions between semiconductors of different families", "design": {"substrate": "GaAs", "face": "110", "first": "Ge", "second": "AlAs0.875P0.125"}, "junction": "Ge/AlAs₀.₈₇₅P₀.₁₂₅ on GaAs(110)", "substrate": "GaAs", "face": "110", "method": "VASP. Each layer is strained to the substrate's lattice and relaxed in r²SCAN+rVV10. Its band edges are HSE06's, plus the shift that spin–orbit coupling gives the valence edge in r²SCAN. A superlattice of the two, relaxed in r²SCAN, lines them up. An alloy's conduction edge is the centre of its lowest unfolded valley. Its valence edge comes from the centre of its cell's three top levels, split again by the standard three-band formula, with its parents' calculated splitting under this strain and the cell's own strength of spin–orbit coupling.", "check_against_measurements": {"summary": "Against 14 measured junctions between families, the barrier for holes missed by 0.38 eV on average and by up to 0.75. Ten have germanium or its tin alloy as one side, six of them from one laboratory, and all ten steps came out too large in size. Only two join a III–V to a II–VI, and both came out about 0.2 eV too small. The other two, with silicon and copper chloride, came out 0.6 eV too small, and silicon-rich layers were left out of these rules after that was seen. Ten were measured on (001), where the offset depends on the interface's make-up, and all were calculated on (110). Barriers for electrons missed by 0.34 on average, their changes were no better than predicting none, and the gaps weren't scored.", "properties": {"barrier for holes": {"bar": "missed, with values 0.38 eV off on average against a bar of 0.34, though its error in a change is 0.17 where predicting no change has 0.49", "least_change_taken_as_resolved": "0.65 eV"}}, "failed": {"barrier for electrons": "an error in a change of 0.34 eV, against a bar of 0.17 and 0.33 for predicting no change"}}, "limits": "The atoms are at rest and the interfaces abrupt. Each layer is taken as coherent and uniform, whether or not it could be grown so. This method's gaps are mostly too small, by up to about 0.3 eV in cubic III–V compounds, 0.5 in cubic II–VI ones and 0.9 in ZnO, so it can close a narrow gap that is really open. Real interfaces between families mix and dope each other, which is left out. Against the centre of the top levels in cells of 256 atoms, in r²SCAN without spin–orbit coupling, an alloy's valence edge was mostly within 0.04 eV, but up to 0.12 too low in alloys of very unlike anions, whose highest, partly localised level lay up to 0.18 above it. The small cell also mixes the valleys, so the conduction edge can lie 0.3 eV above the cell's lowest level, and is then uncertain by about 0.1.", "definition": "A barrier is the step in energy that a carrier meets in passing from the first layer into the second, as the mean of the superlattice's two interfaces. For electrons it is the second layer's conduction edge less the first's, and for holes the first layer's valence edge less the second's.", "barriers_eV": {"HSE06": {"electrons": -0.034, "holes": 1.297}, "HSE06 with spin–orbit coupling": {"electrons": -0.034, "holes": 1.31}}, "alignment_as_calculated": "of type II, with electrons in the second layer and holes in the first, whose edges lie 0.68 eV apart, though its smaller barrier is near enough to zero for the method's error to change the type", "first_layer": {"material": "Ge", "cell": "four atoms", "unstrained_a_by_Vegards_law_A": 5.65, "mean_strain_in_plane_percent": 0.02, "strain_along_growth_axis_percent": 0.04, "mean_tensile_stress_in_plane_GPa": -0.0, "mean_bond_lengths_A": {"Ge–Ge": 2.447}, "band_gap_eV": {"HSE06": 0.806, "HSE06 with spin–orbit coupling": 0.711}, "HSE06_valleys_above_conduction_edge_eV": {"L": [0.0, 0.0, -0.0, -0.0], "Γ": [0.08], "Δ": [0.24, 0.24, 0.24], "X": [0.44, 0.44, 0.44]}, "r2SCAN_splitting_of_top_two_valence_bands_eV": 0.002, "structure_before_relaxing": {"cell_A": [[3.996, 0.0, 0.0], [0.0, 5.651, 0.0], [0.0, 0.0, 3.995]], "symbols": ["Ge", "Ge", "Ge", "Ge"], "positions_A": [[0.0, 0.0, 0.999], [0.0, 1.413, 2.996], [1.998, 2.826, 2.996], [1.998, 4.238, 0.999]]}, "structure_after_relaxing": {"cell_A": [[3.996, 0.0, 0.0], [0.0, 5.651, 0.0], [0.0, 0.0, 3.997]], "symbols": ["Ge", "Ge", "Ge", "Ge"], "positions_A": [[0.0, 0.0, 0.999], [-0.0, 1.413, 2.998], [1.998, 2.826, 2.998], [1.998, 4.238, 0.999]]}}, "second_layer": {"material": "AlAs0.875P0.125", "cell": "one special quasirandom structure of 32 atoms", "unstrained_a_by_Vegards_law_A": 5.64, "mean_strain_in_plane_percent": 0.2, "strain_along_growth_axis_percent": -0.13, "mean_tensile_stress_in_plane_GPa": 0.3, "mean_bond_lengths_A": {"Al–As": 2.452, "Al–P": 2.392}, "band_gap_eV": {"HSE06": 2.07, "HSE06 with spin–orbit coupling": 1.987}, "HSE06_valleys_above_conduction_edge_eV": {"X": [0.0, 0.01, 0.01], "Δ": [0.15, 0.15, 0.15], "L": [0.85, 0.85, 0.88, 0.88], "Γ": [0.92]}, "splitting_of_top_two_valence_bands_from_its_parents_under_this_strain_eV": 0.016, "small_cells_own_highest_level_above_the_valence_edge_eV": 0.003, "structure_before_relaxing": {"cell_A": [[7.992, 0.0, 0.0], [0.0, 11.302, 0.0], [0.0, 0.0, 7.967]], "symbols": ["Al", "As", "Al", "As", "Al", "As", "Al", "As", "Al", "As", "Al", "As", "Al", "As", "Al", "As", "Al", "As", "Al", "As", "Al", "P", "Al", "As", "Al", "As", "Al", "As", "Al", "As", "Al", "P"], "positions_A": [[0.0, 0.0, 0.996], [0.0, 1.413, 2.988], [1.998, 2.826, 2.988], [1.998, 4.238, 0.996], [0.0, 0.0, 4.979], [0.0, 1.413, 6.971], [1.998, 2.826, 6.971], [1.998, 4.238, 4.979], [0.0, 5.651, 0.996], [0.0, 7.064, 2.988], [1.998, 8.476, 2.988], [1.998, 9.889, 0.996], [0.0, 5.651, 4.979], [0.0, 7.064, 6.971], [1.998, 8.476, 6.971], [1.998, 9.889, 4.979], [3.996, 0.0, 0.996], [3.996, 1.413, 2.988], [5.994, 2.826, 2.988], [5.994, 4.238, 0.996], [3.996, 0.0, 4.979], [3.996, 1.413, 6.971], [5.994, 2.826, 6.971], [5.994, 4.238, 4.979], [3.996, 5.651, 0.996], [3.996, 7.064, 2.988], [5.994, 8.476, 2.988], [5.994, 9.889, 0.996], [3.996, 5.651, 4.979], [3.996, 7.064, 6.971], [5.994, 8.476, 6.971], [5.994, 9.889, 4.979]]}, "structure_after_relaxing": {"cell_A": [[7.992, 0.0, 0.0], [0.0, 11.302, 0.0], [0.0, 0.0, 7.966]], "symbols": ["Al", "As", "Al", "As", "Al", "As", "Al", "As", "Al", "As", "Al", "As", "Al", "As", "Al", "As", "Al", "As", "Al", "As", "Al", "P", "Al", "As", "Al", "As", "Al", "As", "Al", "As", "Al", "P"], "positions_A": [[-0.003, -0.001, 0.993], [-0.007, 1.401, 2.996], [2.001, 2.813, 2.993], [2.005, 4.227, 0.987], [-0.043, -0.037, 4.982], [-0.006, 1.405, 6.961], [2.041, 2.776, 6.963], [2.005, 4.227, 4.987], [-0.006, 5.65, 0.989], [-0.009, 7.078, 2.994], [2.004, 8.486, 2.99], [2.007, 9.903, 0.989], [0.0, 5.641, 4.985], [-0.009, 7.077, 6.964], [1.998, 8.477, 6.967], [2.006, 9.906, 4.985], [3.999, 0.035, 0.953], [4.002, 1.399, 2.995], [5.991, 2.822, 2.987], [5.987, 4.227, 0.987], [4.038, -0.001, 5.02], [4.003, 1.401, 6.961], [5.952, 2.786, 6.97], [5.987, 4.227, 4.988], [4.002, 5.659, 0.996], [4.004, 7.078, 2.994], [5.987, 8.523, 3.03], [5.985, 9.9, 0.99], [3.996, 5.65, 4.979], [4.005, 7.078, 6.964], [5.994, 8.514, 6.928], [5.985, 9.903, 4.986]]}}, "superlattice_before_relaxing": {"cell_A": [[7.992, 0.0, 0.0], [0.0, 11.302, 0.0], [0.0, 0.0, 31.919]], "symbols": ["Ge", "Ge", "Ge", "Ge", "Ge", "Ge", "Ge", "Ge", "Ge", "Ge", "Ge", "Ge", "Ge", "Ge", "Ge", "Ge", "Ge", "Ge", "Ge", "Ge", "Ge", "Ge", "Ge", "Ge", "Ge", "Ge", "Ge", "Ge", "Ge", "Ge", "Ge", "Ge", "Ge", "Ge", "Ge", "Ge", "Ge", "Ge", "Ge", "Ge", "Ge", "Ge", "Ge", "Ge", "Ge", "Ge", "Ge", "Ge", "Ge", "Ge", "Ge", "Ge", "Ge", "Ge", "Ge", "Ge", "Ge", "Ge", "Ge", "Ge", "Ge", "Ge", "Ge", "Ge", "Al", "As", "Al", "As", "Al", "As", "Al", "As", "Al", "As", "Al", "As", "Al", "As", "Al", "As", "Al", "As", "Al", "As", "Al", "P", "Al", "As", "Al", "As", "Al", "As", "Al", "As", "Al", "P", "Al", "As", "Al", "As", "Al", "As", "Al", "As", "Al", "As", "Al", "As", "Al", "As", "Al", "As", "Al", "As", "Al", "As", "Al", "P", "Al", "As", "Al", "As", "Al", "As", "Al", "As", "Al", "P"], "positions_A": [[0.0, 0.0, 0.999], [0.0, 1.413, 2.998], [1.998, 2.826, 2.998], [1.998, 4.238, 0.999], [0.0, 0.0, 4.996], [0.0, 1.413, 6.994], [1.998, 2.826, 6.994], [1.998, 4.238, 4.996], [0.0, 0.0, 8.993], [0.0, 1.413, 10.991], [1.998, 2.826, 10.991], [1.998, 4.238, 8.993], [0.0, 0.0, 12.99], [0.0, 1.413, 14.988], [1.998, 2.826, 14.988], [1.998, 4.238, 12.99], [0.0, 5.651, 0.999], [0.0, 7.064, 2.998], [1.998, 8.477, 2.998], [1.998, 9.889, 0.999], [0.0, 5.651, 4.996], [0.0, 7.064, 6.994], [1.998, 8.477, 6.994], [1.998, 9.889, 4.996], [0.0, 5.651, 8.993], [0.0, 7.064, 10.991], [1.998, 8.477, 10.991], [1.998, 9.889, 8.993], [0.0, 5.651, 12.99], [0.0, 7.064, 14.988], [1.998, 8.477, 14.988], [1.998, 9.889, 12.99], [3.996, 0.0, 0.999], [3.996, 1.413, 2.998], [5.994, 2.826, 2.998], [5.994, 4.238, 0.999], [3.996, 0.0, 4.996], [3.996, 1.413, 6.994], [5.994, 2.826, 6.994], [5.994, 4.238, 4.996], [3.996, 0.0, 8.993], [3.996, 1.413, 10.991], [5.994, 2.826, 10.991], [5.994, 4.238, 8.993], [3.996, 0.0, 12.99], [3.996, 1.413, 14.988], [5.994, 2.826, 14.988], [5.994, 4.238, 12.99], [3.996, 5.651, 0.999], [3.996, 7.064, 2.998], [5.994, 8.477, 2.998], [5.994, 9.889, 0.999], [3.996, 5.651, 4.996], [3.996, 7.064, 6.994], [5.994, 8.477, 6.994], [5.994, 9.889, 4.996], [3.996, 5.651, 8.993], [3.996, 7.064, 10.991], [5.994, 8.477, 10.991], [5.994, 9.889, 8.993], [3.996, 5.651, 12.99], [3.996, 7.064, 14.988], [5.994, 8.477, 14.988], [5.994, 9.889, 12.99], [7.989, 11.301, 16.981], [7.985, 1.401, 18.984], [2.001, 2.813, 18.981], [2.005, 4.227, 16.974], [7.949, 11.265, 20.969], [7.986, 1.405, 22.949], [2.041, 2.776, 22.951], [2.005, 4.227, 20.975], [7.985, 5.65, 16.977], [7.983, 7.078, 18.981], [2.004, 8.486, 18.977], [2.007, 9.903, 16.977], [0.0, 5.641, 20.972], [7.983, 7.077, 22.951], [1.998, 8.477, 22.955], [2.006, 9.906, 20.972], [3.999, 0.035, 16.94], [4.002, 1.399, 18.983], [5.991, 2.822, 18.974], [5.987, 4.227, 16.974], [4.038, 11.301, 21.008], [4.003, 1.401, 22.949], [5.952, 2.786, 22.957], [5.987, 4.227, 20.975], [4.002, 5.659, 16.983], [4.004, 7.078, 18.981], [5.987, 8.523, 19.018], [5.985, 9.9, 16.977], [3.996, 5.65, 20.966], [4.005, 7.078, 22.951], [5.994, 8.514, 22.915], [5.985, 9.903, 20.973], [7.989, 11.301, 24.946], [7.985, 1.401, 26.949], [2.001, 2.813, 26.946], [2.005, 4.227, 24.94], [7.949, 11.265, 28.935], [7.986, 1.405, 30.914], [2.041, 2.776, 30.916], [2.005, 4.227, 28.94], [7.985, 5.65, 24.943], [7.983, 7.078, 26.947], [2.004, 8.486, 26.943], [2.007, 9.903, 24.942], [0.0, 5.641, 28.938], [7.983, 7.077, 30.917], [1.998, 8.477, 30.92], [2.006, 9.906, 28.938], [3.999, 0.035, 24.906], [4.002, 1.399, 26.948], [5.991, 2.822, 26.94], [5.987, 4.227, 24.94], [4.038, 11.301, 28.974], [4.003, 1.401, 30.914], [5.952, 2.786, 30.923], [5.987, 4.227, 28.941], [4.002, 5.659, 24.949], [4.004, 7.078, 26.947], [5.987, 8.523, 26.984], [5.985, 9.9, 24.943], [3.996, 5.65, 28.932], [4.005, 7.078, 30.917], [5.994, 8.514, 30.881], [5.985, 9.903, 28.939]]}, "superlattice_after_relaxing": {"cell_A": [[7.992, 0.0, 0.0], [0.0, 11.302, 0.0], [0.0, 0.0, 31.919]], "symbols": ["Ge", "Ge", "Ge", "Ge", "Ge", "Ge", "Ge", "Ge", "Ge", "Ge", "Ge", "Ge", "Ge", "Ge", "Ge", "Ge", "Ge", "Ge", "Ge", "Ge", "Ge", "Ge", "Ge", "Ge", "Ge", "Ge", "Ge", "Ge", "Ge", "Ge", "Ge", "Ge", "Ge", "Ge", "Ge", "Ge", "Ge", "Ge", "Ge", "Ge", "Ge", "Ge", "Ge", "Ge", "Ge", "Ge", "Ge", "Ge", "Ge", "Ge", "Ge", "Ge", "Ge", "Ge", "Ge", "Ge", "Ge", "Ge", "Ge", "Ge", "Ge", "Ge", "Ge", "Ge", "Al", "As", "Al", "As", "Al", "As", "Al", "As", "Al", "As", "Al", "As", "Al", "As", "Al", "As", "Al", "As", "Al", "As", "Al", "P", "Al", "As", "Al", "As", "Al", "As", "Al", "As", "Al", "P", "Al", "As", "Al", "As", "Al", "As", "Al", "As", "Al", "As", "Al", "As", "Al", "As", "Al", "As", "Al", "As", "Al", "As", "Al", "P", "Al", "As", "Al", "As", "Al", "As", "Al", "As", "Al", "P"], "positions_A": [[-0.001, 0.02, 1.051], [0.001, 1.515, 2.99], [1.998, 2.932, 2.998], [2.009, 4.245, 0.94], [0.0, 0.087, 4.98], [-0.0, 1.499, 6.979], [1.998, 2.913, 6.993], [1.997, 4.329, 4.999], [0.0, 0.089, 8.978], [-0.0, 1.501, 10.974], [1.998, 2.915, 10.995], [1.998, 4.326, 8.993], [0.0, 0.105, 12.977], [0.001, 1.443, 15.018], [1.997, 2.856, 14.94], [1.998, 4.342, 12.991], [-0.003, 5.651, 1.026], [0.001, 7.158, 2.968], [2.001, 8.579, 2.992], [2.002, 9.924, 0.954], [-0.0, 5.744, 4.976], [-0.0, 7.153, 6.978], [1.998, 8.565, 6.995], [1.997, 9.973, 4.996], [-0.0, 5.74, 8.977], [-0.0, 7.154, 10.974], [1.998, 8.568, 10.993], [1.998, 9.978, 8.992], [-0.0, 5.756, 12.976], [0.002, 7.089, 15.022], [1.998, 8.5, 14.932], [1.998, 9.993, 12.989], [3.997, 0.049, 0.999], [3.995, 1.518, 2.97], [5.994, 2.927, 3.004], [5.983, 4.246, 0.954], [3.995, 0.084, 4.965], [3.996, 1.498, 6.97], [5.994, 2.914, 6.994], [5.994, 4.329, 5.001], [3.996, 0.09, 8.974], [3.996, 1.501, 10.974], [5.994, 2.915, 10.993], [5.993, 4.326, 8.992], [3.995, 0.105, 12.98], [3.995, 1.444, 15.024], [5.995, 2.852, 14.932], [5.994, 4.342, 12.988], [3.999, 5.671, 1.045], [3.995, 7.162, 2.987], [5.991, 8.576, 2.979], [5.99, 9.924, 0.938], [3.996, 5.74, 4.983], [3.996, 7.152, 6.981], [5.993, 8.566, 6.991], [5.995, 9.973, 4.987], [3.996, 5.74, 8.979], [3.996, 7.154, 10.975], [5.994, 8.569, 10.997], [5.994, 9.978, 8.992], [3.996, 5.755, 12.975], [3.994, 7.089, 15.019], [5.994, 8.497, 14.947], [5.994, 9.992, 12.999], [7.991, 11.26, 16.979], [7.984, 1.314, 19.014], [1.999, 2.715, 18.995], [1.997, 4.185, 17.021], [7.949, 11.183, 20.994], [7.986, 1.327, 22.966], [2.042, 2.696, 22.956], [2.005, 4.145, 20.98], [7.989, 5.62, 16.996], [7.981, 6.996, 19.03], [2.001, 8.391, 18.994], [1.998, 9.834, 17.004], [-0.0, 5.554, 21.002], [7.983, 6.997, 22.971], [1.998, 8.396, 22.958], [2.006, 9.828, 20.978], [3.997, -0.041, 16.991], [4.004, 1.312, 19.033], [5.992, 2.73, 18.981], [5.995, 4.187, 17.004], [4.038, 11.22, 21.045], [4.003, 1.324, 22.974], [5.951, 2.705, 22.961], [5.987, 4.145, 20.977], [3.998, 5.616, 16.989], [4.006, 6.996, 19.015], [5.99, 8.431, 19.048], [5.994, 9.835, 17.023], [3.996, 5.566, 20.989], [4.004, 6.998, 22.968], [5.994, 8.431, 22.924], [5.984, 9.826, 20.991], [7.99, 11.221, 24.959], [7.985, 1.323, 26.96], [2.001, 2.731, 26.936], [2.004, 4.149, 24.937], [7.948, 11.172, 28.936], [7.985, 1.347, 30.9], [2.05, 2.719, 30.918], [2.004, 4.14, 28.921], [7.986, 5.568, 24.955], [7.983, 6.997, 26.956], [2.004, 8.403, 26.933], [2.007, 9.824, 24.94], [-0.0, 5.545, 28.937], [7.983, 7.018, 30.895], [1.997, 8.429, 30.923], [2.006, 9.822, 28.916], [3.999, -0.046, 24.922], [4.002, 1.321, 26.958], [5.991, 2.74, 26.931], [5.987, 4.149, 24.937], [4.038, 11.209, 28.973], [4.004, 1.329, 30.9], [5.943, 2.732, 30.93], [5.987, 4.14, 28.923], [4.002, 5.578, 24.96], [4.004, 6.997, 26.957], [5.987, 8.438, 26.969], [5.985, 9.822, 24.941], [3.996, 5.555, 28.933], [4.005, 7.02, 30.899], [5.994, 8.47, 30.869], [5.985, 9.82, 28.906]]}, "run_times": ["r²SCAN+rVV10 relaxation of a strained layer in VASP, 2 runs (4 to 32 atoms): 121 to 893 s each on 16 vCPUs (AMD EPYC).", "r²SCAN and HSE06 levels of a strained layer in VASP, 2 runs (4 to 32 atoms): 303 to 413 s each on 16 vCPUs (AMD EPYC).", "r²SCAN levels of a strained layer, without and with spin–orbit coupling, in VASP, 2 runs (4 to 32 atoms): 45 to 271 s each on 16 vCPUs (AMD EPYC, Intel Xeon).", "r²SCAN relaxation of the superlattice in VASP (128 atoms): 2,154 s on 60 vCPUs (AMD EPYC)."]}